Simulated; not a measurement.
{"material": "amorphous SiO₂/largely crystalline HfO₂ with an oxide layer of 75% Po and 25% Lu", "family": "dipole layers between amorphous silica and largely crystalline hafnia", "design": {"dopant": "Lu", "codopant": "Po", "share": 75}, "added_cations_1e14_per_cm2": {"Lu": 1.81, "Po": 5.44}, "method": "Learned potentials made this structure. NEP89 quenched the two films, and PET-MAD relaxed them, and then, with every mass set to 25 u, melted the middle of the stack at 5000 K, held it at 3200 K for 4.5 ps, cooled it to 1400 K in 9 ps and then to 100 K, and relaxed it. r²SCAN at 500 eV (PAW, Γ point, dipole correction) then relaxed it for up to 12 steps, towards 0.12 eV/Å. Atoms tagged 0 stayed where the potentials put them, and those tagged 2 moved as one body. The undoped stacks' and crystalline oxides' values were calculated beforehand in the DFT code, with the same PAW files. A threshold shift is the vacuum step of a blank, which is the same stack with a layer of HfO₂, less this stack's.", "check_against_measurements": "This method missed its check: for six elements, differences between mean shifts were 0.32 V off, where 0.25 was allowed and predicting no change gives 0.44. That supports a large change's direction, and not its size. The other quantities are unchecked. No measured shift was compared for Lu. No measured shift was compared for Po.", "limits": "There is no silicon channel, gate metal or fixed charge, and the layer was put at the interface by hand. The potentials have no explicit long-range electrostatics. PET-MAD's energies favour large dipoles more than r²SCAN's do, so it probably exaggerates differences between layers. The slab's free faces can set its gap. The melt's height is fixed by an assumed volume for each oxide, which the added thickness mostly repeats.", "note": "This is one small glass. Its step scatters from glass to glass by 0.6 to 1.2 V, depending on the layer, so only the mean of many is a prediction. A state's shares are as the DFT code divides it among the atoms, and another division would give other shares.", "zero_of_the_shifts": "The blank only adds HfO₂ to HfO₂, which should shift nothing, yet its vacuum step lies 0.26 ± 0.05 V from that of the stack with no layer, for an unknown cause. So the zero of these shifts is unsure by about that much, and those from the blank were mostly more negative than the measured ones.", "threshold_shift_of_all_cells_V": {"mean": -0.796, "standard_error": 0.071, "cells": 125, "mean_from_the_stack_with_no_layer": -0.527}, "r2SCAN": {"vacuum_step_hafnia_less_silica_eV": 0.76, "slab_gap_eV": 0.56, "highest_filled_state_shares": {"O": 0.84, "Si": 0.0, "Hf": 0.04, "Po": 0.12, "Lu": 0.0}, "lowest_empty_state_shares": {"O": 0.45, "Si": 0.04, "Hf": 0.0, "Po": 0.51, "Lu": 0.0}, "threshold_shift_V": -2.349, "largest_force_left_eV_per_angstrom": 0.172, "dopants": {"Lu": {"effective_coordination_number": 5.52, "oxygen_bond_angstrom": 2.235, "share_of_its_oxygens_on_Si": 0.18, "share_of_its_oxygens_on_Hf": 0.64}, "Po": {"effective_coordination_number": 3.79, "oxygen_bond_angstrom": 2.076, "share_of_its_oxygens_on_Si": 0.3, "share_of_its_oxygens_on_Hf": 0.48}}, "Si_O_Si_bridges": 44, "oxygens_on_one_Si": 8, "O_O_bonds": 0}, "structure_from_the_learned_potentials": {"cell_angstrom": [10.5, 10.5, 30.0], "elements": "O Si O O Si O O O O O O O Si Si O O Si Si O O Si O O O O O O Si Si O Si Si O Si Si Si O Si O O O Si Si O O O O O Si Si O O Si Si O O O O O O Si O O O O Si O O O O Si O O O O Hf O O Hf O O O O O O O Hf O O O O O O Hf O O O O Hf O O O Hf Hf O O Hf Hf O O O O O O O O Hf O Hf O Hf Hf O Hf O Hf O Hf O Hf Hf O Hf O O Hf O Hf Hf O O Hf O Hf Po O O O O O Lu O Po O O O Po O O O O O Po Po Lu O Po", "tags": "11101010001001110000010010011111101100010101111100010010000101001011001012222211221111222121212211221211112221111112122212222121211121212221121111111111111111111111111", "positions_angstrom": [[2.084, 4.804, 10.578], [2.1, 8.001, 12.26], [0.068, 0.877, 10.753], [10.174, 3.996, 5.462], [9.472, 3.277, 13.146], [6.128, 1.006, 5.94], [5.579, 1.529, 10.366], [4.032, 7.667, 8.564], [0.287, 7.834, 7.778], [8.171, 8.088, 8.128], [8.36, 4.468, 13.27], [9.475, 1.37, 5.854], [5.433, 10.312, 6.835], [3.087, 3.888, 9.688], [9.77, 8.571, 10.125], [8.416, 10.339, 12.098], [9.619, 8.668, 8.528], [2.504, 10.096, 7.096], [2.319, 4.42, 5.841], [2.261, 8.677, 6.294], [0.765, 8.012, 6.234], [6.881, 7.097, 10.145], [1.303, 0.606, 6.723], [10.314, 9.224, 5.623], [5.98, 4.558, 14.551], [5.412, 8.695, 6.517], [7.575, 3.194, 5.764], [6.744, 4.409, 13.166], [4.965, 2.604, 11.397], [4.478, 3.883, 10.514], [4.743, 9.334, 12.193], [8.97, 1.01, 11.121], [10.192, 4.031, 10.02], [4.936, 7.294, 7.26], [6.919, 7.119, 11.748], [0.559, 4.798, 11.149], [6.409, 2.52, 8.067], [6.594, 1.3, 9.128], [6.242, 6.45, 7.707], [2.37, 2.39, 9.54], [8.523, 5.543, 8.686], [9.882, 7.765, 11.528], [10.264, 0.127, 6.507], [8.072, 1.135, 9.765], [2.364, 7.936, 10.621], [0.356, 3.959, 12.535], [6.403, 5.674, 12.218], [5.752, 8.088, 12.298], [9.132, 2.937, 6.171], [0.816, 5.0, 6.095], [6.099, 10.469, 8.318], [10.484, 6.291, 11.23], [6.217, 2.586, 6.442], [9.75, 4.507, 8.56], [9.56, 2.551, 14.56], [9.269, 3.171, 7.775], [0.504, 5.069, 7.693], [4.152, 6.164, 6.383], [0.719, 6.55, 5.53], [4.386, 9.535, 10.572], [3.755, 4.588, 6.614], [3.225, 9.078, 12.79], [2.544, 9.824, 8.688], [3.454, 4.271, 8.177], [0.546, 8.515, 12.408], [7.463, 6.754, 8.7], [6.107, 3.076, 12.437], [8.835, 2.374, 11.97], [3.888, 0.28, 6.694], [4.923, 3.544, 6.115], [3.363, 8.692, 9.603], [9.679, 10.195, 7.97], [7.721, 9.276, 14.88], [2.77, 2.462, 22.518], [0.045, 2.454, 22.712], [4.175, 7.704, 23.008], [2.803, 0.705, 24.468], [8.054, 0.706, 24.469], [10.462, 4.157, 19.196], [9.932, 7.284, 16.733], [0.038, 5.95, 22.717], [8.049, 4.205, 24.483], [8.937, 9.321, 18.766], [6.364, 7.924, 17.171], [3.784, 2.417, 18.9], [6.583, 10.016, 18.604], [9.422, 4.201, 23.008], [2.799, 4.202, 24.478], [0.364, 0.699, 24.527], [6.644, 4.235, 20.7], [2.762, 5.948, 22.52], [6.583, 0.742, 20.772], [8.012, 5.948, 22.522], [5.172, 4.226, 19.192], [8.021, 2.464, 22.522], [0.045, 9.449, 22.709], [0.005, 4.071, 17.033], [1.39, 0.647, 20.646], [1.512, 2.453, 24.1], [8.051, 7.702, 24.473], [9.11, 7.711, 20.849], [5.61, 7.708, 24.538], [5.25, 7.778, 18.874], [10.403, 0.628, 19.018], [9.138, 5.793, 18.959], [9.176, 4.147, 20.882], [4.175, 4.205, 23.007], [6.763, 2.456, 24.105], [5.291, 9.453, 22.716], [3.662, 1.774, 15.785], [6.622, 7.792, 20.334], [3.908, 7.734, 20.892], [1.038, 2.353, 18.825], [3.932, 4.236, 20.833], [4.78, 4.247, 17.126], [0.36, 7.702, 24.532], [7.756, 9.522, 20.401], [5.614, 0.705, 24.53], [9.426, 7.7, 23.005], [5.608, 4.205, 24.536], [7.746, 5.951, 20.369], [4.18, 0.707, 23.004], [2.799, 7.702, 24.475], [6.758, 5.954, 24.108], [5.296, 2.457, 22.715], [7.742, 2.507, 20.408], [5.288, 5.956, 22.721], [2.561, 9.432, 20.368], [2.769, 9.452, 22.519], [2.621, 5.986, 20.387], [7.793, 9.749, 16.953], [4.057, 9.497, 18.92], [1.511, 9.449, 24.1], [1.424, 4.169, 20.632], [8.021, 9.452, 22.52], [2.415, 2.384, 20.43], [0.357, 4.2, 24.534], [9.432, 0.701, 23.002], [6.761, 9.454, 24.102], [3.905, 0.727, 20.885], [1.431, 7.688, 20.587], [1.507, 5.949, 24.104], [3.993, 6.138, 18.902], [5.164, 0.815, 19.29], [3.779, 5.423, 13.915], [8.101, 4.847, 16.21], [8.997, 2.598, 18.806], [2.412, 4.594, 15.147], [8.429, 7.518, 12.214], [9.5, 0.548, 17.134], [8.718, 2.486, 16.606], [9.158, 0.681, 20.72], [2.125, 0.964, 10.949], [6.314, 2.49, 18.887], [5.44, 0.059, 12.953], [4.474, 6.69, 15.217], [2.953, 3.243, 16.753], [6.447, 5.761, 18.697], [7.149, 1.005, 16.158], [3.585, 2.012, 12.078], [2.236, 6.62, 13.031], [1.159, 9.536, 18.77], [9.945, 5.544, 15.746], [10.467, 7.58, 18.96], [6.141, 5.824, 16.406], [1.245, 5.821, 18.796], [7.299, 0.449, 13.894]]}, "structure_after_r2SCAN": {"cell_angstrom": [10.5, 10.5, 30.0], "elements": "O Si O O Si O O O O O O O Si Si O O Si Si O O Si O O O O O O Si Si O Si Si O Si Si Si O Si O O O Si Si O O O O O Si Si O O Si Si O O O O O O Si O O O O Si O O O O Si O O O O Hf O O Hf O O O O O O O Hf O O O O O O Hf O O O O Hf O O O Hf Hf O O Hf Hf O O O O O O O O Hf O Hf O Hf Hf O Hf O Hf O Hf O Hf Hf O Hf O O Hf O Hf Hf O O Hf O Hf Po O O O O O Lu O Po O O O Po O O O O O Po Po Lu O Po", "tags": "11101010001001110000010010011111101100010101111100010010000101001011001012222211221111222121212211221211112221111112122212222121211121212221121111111111111111111111111", "positions_angstrom": [[2.052, 4.806, 10.562], [2.068, 8.054, 12.28], [0.13, 1.013, 10.701], [10.174, 3.996, 5.462], [9.431, 3.252, 13.098], [6.128, 1.006, 5.94], [5.568, 1.538, 10.352], [4.032, 7.667, 8.564], [0.287, 7.834, 7.778], [8.171, 8.088, 8.128], [8.334, 4.446, 13.243], [9.475, 1.37, 5.854], [5.433, 10.312, 6.835], [3.064, 3.888, 9.688], [9.782, 8.575, 10.115], [8.584, 10.337, 12.074], [9.619, 8.668, 8.528], [2.504, 10.096, 7.096], [2.319, 4.42, 5.841], [2.261, 8.677, 6.294], [0.765, 8.012, 6.234], [6.844, 7.172, 10.103], [1.303, 0.606, 6.723], [10.314, 9.224, 5.623], [5.961, 4.728, 14.456], [5.412, 8.695, 6.517], [7.575, 3.194, 5.764], [6.726, 4.418, 13.107], [4.927, 2.567, 11.42], [4.429, 3.852, 10.545], [4.743, 9.336, 12.208], [9.01, 1.021, 11.09], [10.179, 4.067, 10.025], [4.936, 7.294, 7.26], [6.878, 7.112, 11.705], [0.533, 4.827, 11.172], [6.409, 2.52, 8.067], [6.594, 1.3, 9.128], [6.242, 6.45, 7.707], [2.371, 2.384, 9.492], [8.523, 5.543, 8.686], [9.847, 7.81, 11.547], [10.264, 0.127, 6.507], [8.077, 1.108, 9.736], [2.341, 7.963, 10.626], [0.325, 3.963, 12.536], [6.451, 5.607, 12.042], [5.641, 7.989, 12.271], [9.132, 2.937, 6.171], [0.816, 5.0, 6.095], [6.099, 10.469, 8.318], [10.463, 6.323, 11.274], [6.217, 2.586, 6.442], [9.75, 4.507, 8.56], [9.48, 2.438, 14.458], [9.269, 3.171, 7.775], [0.504, 5.069, 7.693], [4.152, 6.164, 6.383], [0.719, 6.55, 5.53], [4.378, 9.544, 10.562], [3.755, 4.588, 6.614], [3.194, 9.157, 12.757], [2.544, 9.824, 8.688], [3.454, 4.271, 8.177], [0.516, 8.58, 12.395], [7.463, 6.754, 8.7], [6.043, 3.058, 12.471], [8.798, 2.415, 11.867], [3.888, 0.28, 6.694], [4.923, 3.544, 6.115], [3.367, 8.676, 9.616], [9.679, 10.195, 7.97], [7.931, 9.209, 14.777], [3.021, 2.549, 22.408], [0.295, 2.54, 22.602], [4.425, 7.79, 22.898], [3.053, 0.792, 24.359], [8.305, 0.792, 24.359], [10.699, 4.252, 19.09], [9.851, 7.434, 16.615], [0.289, 6.037, 22.607], [8.299, 4.291, 24.373], [9.172, 9.312, 18.657], [6.575, 8.037, 17.102], [4.04, 2.484, 18.771], [6.866, 10.113, 18.534], [9.672, 4.287, 22.898], [3.049, 4.289, 24.368], [0.614, 0.785, 24.417], [6.883, 4.309, 20.579], [3.012, 6.034, 22.411], [6.818, 0.834, 20.688], [8.262, 6.035, 22.412], [5.42, 4.291, 19.101], [8.272, 2.551, 22.412], [0.296, 9.535, 22.599], [0.066, 4.153, 16.904], [1.62, 0.753, 20.555], [1.763, 2.54, 23.99], [8.302, 7.788, 24.363], [9.382, 7.793, 20.731], [5.86, 7.795, 24.428], [5.42, 7.824, 18.912], [10.651, 0.755, 18.9], [9.367, 5.878, 18.852], [9.414, 4.233, 20.771], [4.425, 4.291, 22.897], [7.014, 2.543, 23.995], [5.542, 9.54, 22.606], [4.009, 1.918, 15.543], [6.881, 7.878, 20.273], [4.182, 7.822, 20.746], [1.308, 2.448, 18.693], [4.162, 4.305, 20.707], [5.013, 4.316, 17.032], [0.61, 7.788, 24.423], [8.011, 9.611, 20.316], [5.865, 0.791, 24.42], [9.677, 7.786, 22.895], [5.858, 4.291, 24.426], [8.0, 6.032, 20.273], [4.431, 0.793, 22.894], [3.05, 7.788, 24.365], [7.009, 6.04, 23.998], [5.546, 2.544, 22.605], [7.988, 2.586, 20.323], [5.538, 6.043, 22.612], [2.781, 9.539, 20.263], [3.019, 9.538, 22.41], [2.814, 6.041, 20.272], [7.999, 9.611, 16.919], [4.302, 9.593, 18.825], [1.762, 9.535, 23.99], [1.641, 4.238, 20.554], [8.271, 9.538, 22.41], [2.664, 2.474, 20.332], [0.608, 4.287, 24.424], [9.682, 0.787, 22.892], [7.012, 9.54, 23.992], [4.14, 0.82, 20.77], [1.683, 7.774, 20.47], [1.758, 6.035, 23.994], [4.195, 6.198, 18.788], [5.422, 0.891, 19.196], [3.873, 5.611, 13.899], [8.148, 4.934, 16.084], [9.258, 2.663, 18.732], [2.614, 4.66, 15.104], [8.373, 7.545, 12.185], [9.685, 0.637, 17.057], [8.773, 2.492, 16.605], [9.401, 0.748, 20.591], [2.16, 0.919, 10.817], [6.596, 2.564, 18.742], [5.53, 0.016, 12.91], [4.543, 6.889, 15.193], [3.248, 3.254, 16.64], [6.645, 5.889, 18.617], [7.291, 0.914, 16.036], [3.528, 1.924, 12.026], [2.208, 6.694, 13.065], [1.378, 9.64, 18.669], [9.974, 5.664, 15.719], [10.7, 7.686, 18.869], [6.25, 5.977, 16.353], [1.482, 5.859, 18.669], [7.417, 0.406, 13.946]]}, "run_times": ["melt and quench of 2 cells with the learned potential PET-MAD, 64 runs (167 atoms): 2,198 to 5,566 s each on 4 vCPUs (AMD EPYC, Intel Xeon).", "r²SCAN relaxation, 126 runs (167 atoms): 464 to 2,508 s each on 16 vCPUs (AMD EPYC, Intel Xeon).", "HSE06 single point, 4 runs (167 atoms): 649 to 1,400 s each on 16 vCPUs (AMD EPYC, Intel Xeon)."]}